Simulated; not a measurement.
{"step": "AlF* + H* → Al* + HF*", "face": "RhAl(110)", "about": "Part of a network of reactions for the thermal atomic layer deposition of RhAl on itself. The slab was cut from the crystal at rev-vdW-DF2's lattice (a = 2.990 Å), and is 6.4 Å thick, with its lowest 50% of atoms held and Al and Rh outermost. In rev-vdW-DF2 it had the lowest surface energy of 8 endings of 5 low-index faces that aren't polar, each in its smallest cell, at chemical potentials midway between those of the film's equilibria with its two neighbouring solids. In rev-vdW-DF2's tests of this slab with Cl, CO and an adatom, a finer k-mesh than the energies' moved an energy of adsorption by up to 0.04 eV (2.3%), a wider cell (where the site was the same) by 0.009 eV (0.5%), and more held layers by 0.06 eV (3.7%), where the percentages are of those energies' mean size.", "method": "Plane-wave PAW DFT in our DFT code. rev-vdW-DF2 made the structures and vibrations, from starts that learned potentials proposed, and r²SCAN+rVV10, optB88-vdW and RPBE are single points on those structures. optB88-vdW is close kin to rev-vdW-DF2, so their agreement shows little, and RPBE has no dispersion, so it binds large fragments too weakly. A star marks what is adsorbed. Each fragment is alone in its cell on a clean face, where a film that grows is crowded and rough. Energies are electronic, with no zero-point energy unless they say so. The slab is Al32Rh32, with its lowest 32 atoms held, in a cell of 1.01 nm² by 25 Å, with a dipole correction. Its k-mesh is 2×2 shifted for structures and 3×3 for energies, which are extrapolated from a Gaussian smearing of 0.2 eV. Each energy had a search for lower electronic states. rev-vdW-DF2's also tested for a magnet, and the other methods have spin only where it found one. Wavenumbers are with the slab held still, so by the reduced mass the stretch of a bond to one of its atoms is too low, by up to about half where that atom is much the lighter. Reactants and products are each at their lowest found, and apart, from runs that aren't among those timed here. Atoms count as bonded within 1.22 times the sum of their covalent radii plus 0.1 Å, and hollows of different stacking aren't told apart.", "search": "The learned potential PET-MAD began 18 scans and 40 guesses with the bonds half made, and refined the lowest. DFT tried 1 of the lowest paths, and a lower one may exist. Moves between sites and conformers are taken to be faster than the step. One calculator jumped between all these structures, which is the likely cause of any warning on its trajectory's energy.", "known_errors": ["Against 15 barriers of small molecules on Ru, Rh, Ir and NiAl, derived from measurements (three are those of functionals that match molecular beams, one of them RPBE), the mean absolute error was 0.41 eV (46% of the mean size) in rev-vdW-DF2, 0.50 (55%) in r²SCAN+rVV10, 0.35 (39%) in optB88-vdW and 0.16 (18%) in RPBE. On average rev-vdW-DF2 put the 7 from the gas 0.56 eV (77%) too low, the 5 splittings on the surface 0.29 eV (31%) too low and the 3 recombinations 0.28 eV (22%) too high. In rev-vdW-DF2, 29 differences between them of over 0.2 eV (0.87 on average) were 58% off, and 86% had the right sign. So rev-vdW-DF2 missed our pass mark (0.2 eV and 25%, with differences under 50% off and 85% right in sign). RPBE met it. Trends between faces are barely tested. No measured case had a halogen, a precursor or a large ligand, or was on Mo or a silicide.", "In all 26 whole reactions that were checked against tabulated enthalpies (of metal halides, carbonyls and RuO₄), all four methods put the way from the gaseous precursor to the film too far uphill, by a mean 1.6 to 1.9 eV a molecule (47% to 57% of the mean size). Their spread doesn't show this error, and how it's shared among the steps is unknown.", "A random 162 steps were searched again on PET-MAD alone, about three times as hard and from another seed. In rev-vdW-DF2 its top was over 0.1 eV lower (about 14% of a typical barrier) in 24, and that much higher in 11. Only 10 of the lower ones were converged saddles that lead to the products, and those were at most 0.5 eV lower.", "As a test of the program alone, VASP made r²SCAN+rVV10 single points on the same structures for 1099 steps of smaller fragments without spin. Its barriers differed from our DFT code's by a mean 0.004 eV (0.6% of their mean size), and by at most 0.03."], "outcome": "In DFT a rough band between a minimum of the reactants and one of the products showed no saddle above both, so the top is the highest minimum on it.", "top_above_the_reactants_eV": {"rev-vdW-DF2": 2.46, "r²SCAN+rVV10": 2.74, "optB88-vdW": 2.47, "RPBE": 2.41, "range": "0.33 eV, 13% of their mean size (0.28 eV without RPBE)"}, "reaction_energy_eV": {"rev-vdW-DF2": 2.49, "r²SCAN+rVV10": 2.75, "optB88-vdW": 2.5, "RPBE": 2.44, "range": "0.31 eV, 12% of their mean size (0.26 eV without RPBE)", "signs": "agree"}, "rates": {"about": "By transition-state theory, at kT/h over the highest in free energy of the top and the two sides, with no tunnelling, diffusion or count of equivalent paths. Where two fragments meet, a constant is per site, and is to be multiplied by both coverages. The adsorbate's atoms vibrate harmonically on a rigid slab, with imaginary modes and those under 50 cm⁻¹ raised to that, which understates the entropy of what is loosely bound.", "°C": [200, 300, 400], "forward": {"rev-vdW-DF2_zero_point_change_to_the_top_eV": 0.06, "rev-vdW-DF2_prefactor_over_the_top_at_300_°C_per_s": "2.0e+14", "log10_rate_constant_per_s": {"rev-vdW-DF2": [-13.0, -8.1, -4.6], "r²SCAN+rVV10": [-15.8, -10.4, -6.6], "optB88-vdW": [-13.1, -8.2, -4.7], "RPBE": [-12.5, -7.7, -4.3], "range": [3.3, 2.7, 2.3], "range_without_RPBE": [2.8, 2.3, 2.0]}}, "backward": "In every method its free energy only falls, so it's at the theory's ceiling of kT/h, about 1e13 per s."}, "in_rev-vdW-DF2": {"apart": {"AlF*": "Al to 2 Al and 2 Rh", "H*": "H to 1 Al and 2 Rh", "Al*": "Al to 2 Al and 2 Rh", "HF*": "no bond to the slab"}, "along_the_path": {"before": {"eV_against_the_top_on_the_structures_mesh": -2.28, "parting_Al1–F2_Å": 1.66, "forming_F2–H3_Å": 2.8, "bonded": "Al to 2 Al and 2 Rh; H to 1 Rh"}, "top": {"eV_against_the_top_on_the_structures_mesh": 0.0, "parting_Al1–F2_Å": 5.93, "forming_F2–H3_Å": 0.95, "bonded": "Al to 2 Al and 2 Rh"}, "after": {"eV_against_the_top_on_the_structures_mesh": 0.0, "parting_Al1–F2_Å": 5.93, "forming_F2–H3_Å": 0.95, "bonded": "Al to 2 Al and 2 Rh"}}, "at_the_top": {"bonds_to_the_slab_Å": {"Al1–Rh(s)": [2.39, 2.39], "Al1–Al(s)": [2.87, 2.88]}, "own_bonds_Å": {"F2–H3": 0.95}, "bader_charge_e": 0.92, "bader_charges_e": {"Al1": 1.02, "F2": -0.73, "H3": 0.63}, "work_function_eV": {"clean": 5.05, "with_it": 5.21}, "d_band_centre_of_the_bonded_atoms_when_clean_eV": -1.61, "largest_move_of_a_slab_atom_Å": 0.13, "wavenumbers_cm-1": "26 29 91 142 205 227 295 392 3465", "structure_Å": "Al1 0.00 0.00 1.76; F2 3.35 4.71 3.07; H3 3.31 4.68 2.11; Al(s) -1.80 1.27 -0.09; Al(s) 1.80 -1.27 -0.09; Rh(s) 0.87 1.22 -0.10; Rh(s) -0.87 -1.23 -0.10"}}, "notes": ["In rev-vdW-DF2, optB88-vdW, RPBE the top lies below the reactants or the products, so the barrier is only the rise to the higher of those."], "run_times": ["a search for a fragment's poses with the learned potential PET-MAD (66 atoms): 79 s on 16 vCPUs (AMD EPYC).", "a search for a step's saddles with the learned potential PET-MAD (67 atoms): 903 s on 16 vCPUs (AMD EPYC).", "rev-vdW-DF2 search for a saddle and its ends in our DFT code, with the learned potential PET-MAD choosing the steps (67 atoms): 862 s on 16 vCPUs (AMD EPYC).", "rev-vdW-DF2 relaxation of a slab in our DFT code (64 atoms): 21 s on 16 vCPUs (AMD EPYC).", "rev-vdW-DF2 single point on a slab in our DFT code, with a search for lower electronic states, 3 runs (64 to 67 atoms): 12 to 367 s each on 16 vCPUs (AMD EPYC, Intel Xeon).", "r²SCAN+rVV10 single point on a slab in our DFT code, with a search for lower electronic states, 2 runs (64 to 67 atoms): 72 to 167 s each on 16 vCPUs (AMD EPYC, Intel Xeon).", "optB88-vdW single point on a slab in our DFT code, with a search for lower electronic states, 2 runs (64 to 67 atoms): 21 to 68 s each on 16 vCPUs (AMD EPYC, Intel Xeon).", "RPBE single point on a slab in our DFT code, with a search for lower electronic states, 2 runs (64 to 67 atoms): 18 to 52 s each on 16 vCPUs (AMD EPYC, Intel Xeon).", "rev-vdW-DF2 force constants of an adsorbate by finite differences in our DFT code (67 atoms): 165 s on 16 vCPUs (AMD EPYC)."]}